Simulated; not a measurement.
{"formula": "KNaTaCl6", "space_group": "P-31c", "property": "effective masses", "method": {"name": "r²SCAN+rVV10 without spin–orbit coupling or phonons, as the bare bands' conductivity masses, averaged over each edge's carriers at 300 K", "program": "The DFT code and BoltzTraP2 26.3.1"}, "notes": ["A carrier's mass is the harmonic mean over directions.", "The distance to the next band is the least at one k-point, among the states within 0.1 eV of the edge.", "The masses are averaged over magnetic domains.", "A density-of-states mass is that of one band with both spins which would hold as many carriers.", "Spin–orbit coupling on its heavy atoms can change the masses markedly.", "The moments are held in their order, which a real crystal may have lost at 300 K. Another order, even of nearly the same energy, can halve or double a heavy mass.", "The remaining notes are on the crystal's structure and ground state.", "Without a U, the gap in r²SCAN+rVV10 of a compound with moments on an open d shell can be several times too narrow.", "The magnetic orders were compared without spin–orbit coupling, which is strong on Ta, and can change which is lowest.", "r²SCAN+rVV10 can choose the wrong magnetic order, or give one to a crystal that really has none."], "caution": "Some of these results are doubtful; see the notes after them.", "values": {"electron_mass_mₑ": 5.6, "electron_masses_by_direction_mₑ": {"in the ab plane": 4.8, "along c": 8.2}, "electron_density_of_states_mass_mₑ": 3.4, "effective_density_of_conduction_states_at_300_K_per_cm3": 1.5e+20, "conduction_bottom_at": "Γ", "distance_to_the_next_conduction_band_of_its_spin_eV": 0.0, "distance_to_the_conduction_bottom_of_the_other_spin_eV": 0.41, "hole_mass_mₑ": 5.9, "hole_masses_by_direction_mₑ": {"in the ab plane": 5.4, "along c": 7.1}, "hole_density_of_states_mass_mₑ": 3.3, "effective_density_of_valence_states_at_300_K_per_cm3": 1.5e+20, "valence_top_at": "M", "distance_to_the_next_valence_band_of_its_spin_eV": 0.0, "distance_to_the_valence_top_of_the_other_spin_eV": "over 3"}, "structure": {"cell": {"a": 6.822, "c": 12.682}, "sites": [["K", "2b", 0, 0, 0], ["Na", "2c", "1/3", "2/3", 0.25], ["Ta", "2d", "2/3", "1/3", 0.25], ["Cl", "12i", 0.0383, 0.3869, 0.6388]], "relaxed_in": "r²SCAN+rVV10", "starting_structure": "a calculated one from the Alexandria database"}, "ground_state": {"method": "r²SCAN+rVV10", "program": "dft", "energy_above_hull_meV_per_atom": 68, "magnetic_order": "ferromagnetic", "kind_of_order_is_decided_in_this_method": false}, "notes_on_the_results": {"notes": ["Holes, whose edge lies at M: 5.43 mₑ in the ab plane and 7.06 along c, with a harmonic mean of 5.88. Their density-of-states mass, that of one band with both spins which would hold as many carriers as all their valleys do, is 3.33 mₑ. At the edge's own wavevector, the next band of its spin lies 0.09 eV lower. Among the states within 0.1 eV of the edge, that vertical distance falls to zero. The other spin's edge lies about 3.23 eV lower.", "The gap of these bands, 0.38 eV, is well under HSE06's, 1.39, so their edges may be other states than the real ones, or have other shapes.", "The remaining notes are on the crystal's structure and ground state.", "The magnetic order is undecided, since the lowest states are too close to rank with confidence.", "A distortion to a lower symmetry strains the crystal by up to 0.5% and shifts atoms by up to 0.03 Å, which is averaged out in the structure that is given."], "on_the_method": {"known_error": "We have no test on magnets or on bands as narrow as its electrons' and holes', whose masses depend strongly on the functional, and whose real carriers often hop as small polarons."}}, "run_times": {"this_property": ["r²SCAN+rVV10 single point with band energies, 5 runs (18 atoms, 75 k-points, spin-polarised): from 36 s (bands at 74 k-points) to 2.6 min (bands at 320 k-points) on 16 vCPUs (Intel Xeon), summing to 7.5 min.", "BoltzTraP2, band interpolation and Boltzmann transport (18 atoms, 8 bands, 236 irreducible k-points): 5 s on 4 vCPUs (AMD EPYC).", "Together these used 2.0 vCPU-hours."]}}